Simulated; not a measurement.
{"film": "amorphous InGaZnO₄ of low density (4.75 g/cm³)", "defect": "one added H", "method": "Plane-wave PAW DFT in VASP 6.6.1, with the potentials In_d, Ga_d_GW, Zn, O and H, at 450 eV, in a periodic amorphous cell of about 72 metal atoms, made self-consistent at the one k-point (¼, ¼, ¼). Each run begins with a rough one in PBEsol, which in a charged cell gives a BRMIX warning, as it starts from neutral atoms. Every run is a single point at a structure that r²SCAN relaxed in our DFT code, in a cell that a learned potential had quenched. A defect's structure is a minimum from a search about one site. It needn't be the lowest there, nor its charge the stable one. The cell has one defect for about 100 O, and a uniform background cancels any charge. Its O are matched to the perfect film's by the least movement, which also names any vacant site, and a distance from the defect is from the nearest of that site and its H. r²SCAN and LAK are meta-GGAs, and HSE06 is a screened hybrid. A quadrupole coupling, as NMR sees it, is C_Q = eQV_zz/h, where V_zz is the largest principal value in size of the electric field gradient at the nucleus, with the atoms at rest and no spin. η is that tensor's asymmetry, from 0 to 1, and near 1 the sign of C_Q means little. Q is 2.85783 for ²H, −25.58 for ¹⁷O, 772 for ¹¹⁵In, 107 for ⁷¹Ga and 122 for ⁶⁷Zn, in mb (Pyykkö, Mol. Phys. 116, 1328, 2018), the last good to 8%. The cores are frozen, so their polarisation is left out. The atoms described are any H, any hydroxyl's O, the nearest metal to any H on metal and, where electrons are trapped, the nearby metal or pair of metals whose spheres gain most s electrons in r²SCAN. Beside an H, those must also match the metals that hold the electrons in our DFT code. If that leaves no O or no metal, the most changed one is added, which is that within 4 Å whose 1s level the defect moves most, up or down. In, Ga and Zn count as bonded to O within 2.65, 2.35 and 2.5 Å, and to H within 2.45, 2.2 and 2.25, and H to O within 1.3.", "film's_making": "The film is modelled by 8 cubic, periodic and stoichiometric cells of 168 atoms, with no surface and no hydrogen of their own. A learned potential cooled each from a melt, at 10 K/ps from 1,900 to 700 K, in a swollen box that it then released, which left it less dense, with wider voids. r²SCAN relaxed the cells to zero pressure, though a cube keeps a shear stress of about 1 GPa, and aged them: it put a vacancy (neutral, and +2) or a proton at each O, or a hydride beside each metal atom, relaxed, undid that and relaxed again, and kept any form that was over 0.04 eV lower with no O–O or metal–metal bond. A wider search can still find lower ones. A sputtered or ALD film isn't made so, and its structure may differ.", "known_errors": "Against PySCF's r²SCAN with all electrons in 11 small molecules, the gradients at In, Ga and Zn were on average 10 to 12% too small with the usual potentials, and 2 to 4% with semicore ones, which free the next s and p shells. With either they were about 4% too small at O, and 3% too large at H. In four cells of amorphous InGaZnO₄, semicore potentials raised In's by 10%, Ga's by 9% and Zn's by 4%. No value here is corrected for that. In five defects' cells with the usual potentials, a cutoff of 600 eV or four k-points moved an element's in r²SCAN by under 1% on average. No larger cell was tried, and no second code has repeated a film.", "lab_check": "Against seven measured couplings of Zn, Ga and O in crystalline oxides and hydroxides, r²SCAN's median miss was 20%, which misses our bar of 15%, LAK's 20% and HSE06's 18%. r²SCAN's were 20 to 26% too small at three Ga, 43% at the one Zn, and up to 17% too large at three O. With semicore potentials, which we tried afterwards, its median miss was 18%. We found none at In or H, or in a film.", "series": "Quadrupole couplings: added H atoms in amorphous InGaZnO₄ of low density (4.75 g/cm³)", "cell": {"name": "cell 3, site 119", "atoms_with_no_defect": "In24 Ga24 Zn24 O96", "side_Å": 13.65, "film's_density_g/cm³": 4.75}, "charge": "−1", "hydrogen_is": "a hydroxyl", "atoms_within_4_Å_of_the_defect_or_described_below,_by_their_numbers_in_this_cell,_xyz_in_Å": "H 168: 0.00 0.00 0.00; O 119: 0.84 0.45 0.20; Zn 55: 0.17 2.00 1.50; O 75: -1.67 1.65 1.08; In 8: 2.34 -1.12 0.30; Zn 69: 1.36 1.95 -1.14; O 112: -1.24 -2.22 -1.03; In 15: -2.19 -1.64 1.19; Zn 63: 0.13 -1.79 2.46; O 145: 1.13 -2.69 0.90; O 130: 2.39 -0.77 -1.98; O 85: 0.14 3.20 -0.32; Zn 54: 1.00 -0.20 -3.28; Ga 42: 0.06 -3.40 -0.51; In 11: -1.95 2.84 -0.62; O 118: 2.42 -0.97 2.46; O 76: 1.06 1.70 -3.01; O 150: -2.95 1.37 -1.83; O 83: -0.79 -0.67 -3.64; O 164: 1.49 2.09 2.82; Ga 46: -1.75 -1.97 -2.77; O 90: 3.22 2.03 -0.77; O 95: -3.82 -0.81 0.14", "about_this_form": ["In r²SCAN this form's highest filled level lies over the conduction edge or within 0.3 eV of it, so in a larger cell the band may take its electrons.", "Its H is bonded as at charge +1, and metals nearby trap the two further electrons. Except in Ga-rich films with no In, such forms nearly always lie over their site's form at +1 in HSE06, even with the Fermi level at the conduction edge."], "nuclei": [{"nucleus": "²H of atom 168", "is": "a hydroxyl's H", "neighbours_(and_how_many_O_each_metal_has)": "nearest O at 0.971 and 2.58 Å; its O has Zn at 2.08 Å (4 O), Zn at 2.13 Å (4 O), In at 2.17 Å (5 O)", "C_Q_MHz": {"r²SCAN": 0.285, "LAK": 0.285, "HSE06": 0.286}, "η": {"r²SCAN": 0.04, "LAK": 0.05, "HSE06": 0.04}}, {"nucleus": "¹⁷O of atom 119", "is": "a hydroxyl's O", "neighbours_(and_how_many_O_each_metal_has)": "Zn at 2.08 Å (4 O), Zn at 2.13 Å (4 O), In at 2.17 Å (5 O); H at 0.971 Å", "from_the_defect_Å": 0.97, "in_the_perfect_film": "Zn at 1.95 Å (4 O), Zn at 2.00 Å (4 O), Zn at 2.05 Å (4 O), In at 2.06 Å (6 O)", "moved_from_there_Å": 0.86, "in_the_perfect_film_in_r²SCAN": {"C_Q_MHz": -2.58, "η": 0.54}, "C_Q_MHz": {"r²SCAN": -6.33, "LAK": -6.64, "HSE06": -6.26}, "η": {"r²SCAN": 0.55, "LAK": 0.47, "HSE06": 0.59}}, {"nucleus": "¹¹⁵In of atom 15", "is": "a metal with a share of the trapped electrons", "neighbours": "O at 2.10, 2.14, 2.33 and 2.48 Å; nearest metal Zn at 2.66 Å", "from_the_defect_Å": 2.98, "in_the_perfect_film": "O at 2.04, 2.06, 2.15, 2.18 and 2.27 Å; nearest metal Ga at 2.94 Å", "moved_from_there_Å": 0.27, "s_electrons_gained_in_r²SCAN": 0.21, "in_the_perfect_film_in_r²SCAN": {"C_Q_MHz": -140, "η": 0.33}, "C_Q_MHz": {"r²SCAN": -323, "LAK": -335, "HSE06": -351}, "η": {"r²SCAN": 0.62, "LAK": 0.59, "HSE06": 0.57}}], "other_atoms_within_4_Å": {"columns": "the atom (and its neighbours), its distance from the defect in Å, C_Q in MHz in the perfect film in r²SCAN, the same here in r²SCAN, LAK and HSE06, and η here in r²SCAN", "rows": ["Zn 55 (4 O) 2.50 34.8 -34.0 -34.2 -36.0 0.32", "O 75 (InGaZn) 2.58 4.37 4.54 4.27 4.73 0.56", "In 8 (5 O, was 6 O) 2.61 -201 -245 -241 -259 0.70", "Zn 69 (4 O) 2.64 26.7 25.7 26.1 26.2 0.19", "O 112 (InGa2) 2.74 5.00 4.80 4.34 4.98 0.61", "Zn 63 (4 O) 3.05 21.9 -22.6 -22.4 -23.0 0.55", "O 145 (In2GaZn) 3.06 3.44 -2.52 -2.36 -2.87 0.62", "O 130 (In2Zn2) 3.20 -2.92 2.91 2.76 3.04 0.45", "O 85 (In2Zn2) 3.22 2.28 2.11 1.93 2.29 0.41", "Zn 54 (4 O) 3.43 38.2 36.8 37.4 37.3 0.37", "Ga 42 (4 O) 3.44 26.4 21.2 21.2 22.2 0.31", "In 11 (5 O) 3.50 -49 -79 -77 -84 0.67", "O 118 (In2Zn2) 3.58 2.29 3.06 2.90 3.23 0.41", "O 76 (GaZn2) 3.61 4.75 4.62 4.24 4.80 0.71", "O 150 (InGa2) 3.73 5.93 5.96 5.53 6.18 0.35", "O 83 (GaZn2) 3.79 -3.74 -2.91 2.70 -3.04 0.96", "O 164 (GaZn2) 3.81 5.29 5.22 4.77 5.42 0.41", "Ga 46 (4 O) 3.82 -9.5 8.7 8.7 9.2 0.92", "O 90 (In2Zn2) 3.89 1.42 -2.26 -2.17 -2.26 0.72", "O 95 (InGa2) 3.91 5.45 5.30 4.93 5.47 0.25"]}, "run_times": ["r²SCAN ground state, with core levels and field gradients, in VASP, 2 runs (168 to 169 atoms): 483 to 928 s each on 16 vCPUs (AMD EPYC, Intel Xeon).", "LAK ground state, with core levels and field gradients, in VASP (169 atoms): 1,002 s on 16 vCPUs (AMD EPYC).", "HSE06 ground state, with core levels and field gradients, in VASP (169 atoms): 4,414 s on 16 vCPUs (AMD EPYC)."]}